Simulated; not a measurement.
{"material": "amorphous Zr₃₆Y₃₃Cu₃₁", "family": "amorphous metals", "design": {"base": "Zr", "second": "Y", "second_percent": 33, "third": "Cu", "third_percent": 31, "fourth": null, "fourth_percent": 0}, "nominal_atomic_percent": {"Cu": 31.0, "Y": 33.0, "Zr": 36.0}, "method": "One cell of this glass, which learned potentials quenched from the melt and DFT then relaxed. One cell's values scatter about the glass's. So fast a quench leaves more disorder than a real glass has, and the composition may really crystallise or unmix. VASP then calculated the cells in r²SCAN at one k-point, without spin. A cell counts as relaxed if no force is over 0.15 eV/Å. For the moduli, our DFT code relaxed the atoms of this cell further, to a tolerance of 0.01 eV/Å, in r²SCAN at one k-point, at VASP's volume and with spin treated as in VASP. No atom moved by more than 0.08 Å. Our DFT code then relaxed the atoms again under each of six strains, at ±1%. A cell gives no moduli if an atom then moves by over 0.15 Å. One k-point is coarse for a metal, so a finer mesh could move the moduli either way. The moduli are Voigt's averages, an upper bound. Neighbours are counted within the mean of their solid-angle shells, and their means are over the atoms. The mean bond length averages each kind of bond's median. The formation energy is from the elements' crystals and molecules, whose runs had their own cutoff and k-meshes, with no correction.", "check_against_measurements": {"summary": "Against measurements on amorphous metals, this method's mean error, and its root-mean-square error in a change, were: density 3% high and 9% (31 cases); Young's modulus 9% low and 17% (58 cases, and 2 with no value). Over amorphous materials of all sorts, they were 1% high and 2% for 50 bond lengths, and 1% high and 13% for 53 coordination numbers. No formation energy or thermal conductivity was compared. Magnetisations were compared almost only for alloys rich in Fe, Co and Ni. The spins start parallel, so a dilute alloy can keep a moment here and really be no ferromagnet, as Co₄₅Y₅₅ did, with 0.12 T. Moduli for which DFT relaxed the atoms under strain, as here, weren't compared with measurements. In those that were, a learned potential proposed how the atoms shift, which relaxes them less fully, and so gives stiffer values. So this record's method is probably further below measured moduli, on average, than that comparison shows.", "properties": {"density": {"bar": "missed, with an error in a change of 9%, against a bar of 5.5% and 80% for predicting no change", "least_change_taken_as_resolved": "10%"}, "Young's modulus": {"bar": "unchecked", "least_change_taken_as_resolved": "22%"}}}, "atoms_in_the_cell": {"Cu": 31, "Y": 33, "Zr": 36}, "density_g_per_cm3": 6.039, "youngs_modulus_gpa": 44.63, "mean_coordination": 11.94, "mean_bond_length_angstrom": 3.14, "formation_energy_ev_per_atom": 0.001, "bulk_modulus_gpa": 70.869, "shear_modulus_gpa": 15.996, "failures": [], "structure_from_the_learned_potential": {"cubic_cell_side_angstrom": 13.158, "positions_angstrom": {"Cu": [[6.234, 0.058, 10.323], [7.7, 4.854, 9.414], [7.52, 9.505, 9.359], [5.09, 2.324, 10.633], [9.78, 1.586, 3.097], [11.191, 2.304, 8.223], [11.949, 11.261, 10.425], [12.59, 4.302, 7.766], [12.318, 5.519, 5.625], [4.307, 9.941, 0.069], [9.939, 8.312, 0.796], [8.625, 7.259, 8.688], [5.358, 4.545, 9.447], [4.303, 5.621, 5.422], [0.864, 7.707, 0.698], [13.074, 3.773, 3.498], [6.661, 11.123, 5.289], [12.937, 9.811, 8.41], [11.712, 3.151, 5.818], [0.721, 2.908, 12.248], [8.466, 6.352, 4.972], [10.517, 7.03, 3.039], [5.372, 8.757, 8.224], [9.218, 0.99, 9.119], [1.501, 12.383, 7.004], [11.017, 7.095, 9.016], [4.704, 4.895, 1.243], [1.174, 6.528, 11.633], [2.473, 1.631, 10.751], [3.196, 6.186, 3.143], [9.607, 3.33, 9.994]], "Y": [[6.104, 6.237, 3.332], [3.537, 7.099, 0.031], [10.268, 4.332, 3.617], [12.45, 8.516, 11.073], [4.962, 8.685, 5.398], [1.545, 4.203, 5.671], [6.192, 7.198, 10.303], [0.934, 1.969, 8.411], [1.712, 4.559, 1.256], [9.382, 5.955, 11.204], [3.034, 8.933, 10.376], [11.84, 6.022, 0.542], [6.606, 8.067, 0.435], [0.502, 6.885, 8.202], [2.908, 4.454, 10.684], [10.814, 7.831, 5.934], [0.953, 0.136, 12.465], [3.318, 11.601, 4.852], [7.627, 12.0, 8.138], [12.414, 4.563, 10.545], [7.238, 2.831, 1.755], [3.994, 2.196, 0.17], [11.649, 12.513, 7.978], [7.069, 3.371, 5.1], [9.448, 1.165, 5.995], [11.394, 11.176, 13.142], [11.272, 1.291, 11.037], [2.558, 9.083, 2.684], [12.902, 0.789, 4.981], [9.784, 4.791, 7.438], [12.263, 1.867, 1.581], [13.104, 10.314, 5.35], [8.598, 9.001, 3.433]], "Zr": [[2.038, 1.574, 2.841], [6.604, 5.895, 7.024], [3.838, 12.386, 11.345], [7.755, 1.993, 11.525], [7.903, 12.677, 3.394], [4.059, 0.833, 8.641], [9.386, 0.546, 0.599], [10.176, 9.692, 8.693], [0.11, 6.609, 3.377], [7.732, 8.898, 6.713], [7.026, 2.435, 8.408], [6.162, 10.53, 11.398], [2.072, 7.364, 5.355], [10.818, 11.971, 3.223], [3.369, 12.163, 1.333], [1.54, 10.252, 12.931], [9.082, 9.063, 11.599], [8.307, 10.788, 0.755], [6.339, 12.926, 0.277], [5.888, 0.522, 6.072], [9.893, 3.483, 0.075], [6.288, 4.645, 12.252], [5.741, 10.598, 2.535], [8.881, 12.097, 11.202], [4.468, 11.174, 8.277], [3.755, 6.634, 7.929], [4.119, 3.545, 3.64], [2.984, 1.344, 5.673], [12.157, 9.167, 2.315], [1.439, 11.672, 9.542], [5.065, 0.643, 3.139], [8.616, 5.925, 1.235], [2.385, 9.435, 7.343], [4.359, 3.442, 7.186], [0.529, 11.885, 2.35], [9.622, 10.992, 5.778]]}}, "structure_relaxed_by_dft": {"cubic_cell_side_angstrom": 13.106, "positions_angstrom": {"Cu": [[6.302, 13.085, 10.346], [7.515, 4.761, 8.585], [7.503, 9.237, 9.429], [5.136, 1.949, 11.326], [9.809, 1.542, 2.98], [11.169, 2.149, 7.881], [11.73, 11.388, 10.355], [12.523, 4.166, 7.87], [12.394, 5.535, 5.685], [4.332, 10.035, 0.002], [9.777, 8.509, 0.959], [8.635, 7.17, 8.603], [5.817, 3.802, 9.973], [4.268, 5.829, 5.37], [0.91, 7.628, 0.817], [0.161, 3.758, 3.717], [6.573, 11.163, 5.267], [12.831, 9.769, 8.344], [11.705, 3.205, 5.71], [0.692, 2.738, 12.072], [8.547, 6.281, 4.583], [10.424, 7.05, 2.95], [5.371, 8.866, 8.174], [9.4, 0.581, 8.897], [1.581, 12.353, 6.973], [10.877, 7.192, 9.59], [4.181, 4.651, 1.429], [1.217, 6.553, 11.564], [2.501, 1.535, 10.877], [2.92, 6.051, 3.142], [9.657, 3.153, 9.54]], "Y": [[5.974, 6.223, 3.064], [3.535, 7.033, 0.056], [10.422, 4.318, 3.447], [12.718, 8.829, 11.007], [4.933, 8.771, 5.299], [1.672, 4.196, 6.086], [6.017, 6.787, 10.023], [0.936, 1.857, 8.618], [1.308, 4.597, 1.086], [8.943, 5.43, 10.946], [3.119, 8.953, 10.336], [11.545, 6.436, 0.232], [6.612, 8.024, 0.215], [0.32, 6.888, 8.243], [2.996, 4.37, 10.52], [10.81, 7.897, 5.832], [0.688, 13.013, 12.293], [3.417, 11.687, 4.818], [7.411, 11.814, 8.139], [12.345, 4.623, 10.601], [7.353, 2.774, 1.77], [3.55, 2.191, 0.366], [11.687, 12.366, 7.79], [7.25, 3.515, 5.079], [9.476, 1.096, 5.762], [11.203, 10.995, 0.046], [11.221, 1.324, 10.884], [2.563, 9.041, 2.769], [12.973, 0.848, 5.084], [9.873, 4.928, 7.237], [12.383, 1.748, 1.684], [0.012, 10.284, 5.313], [8.37, 9.045, 3.372]], "Zr": [[2.093, 1.716, 3.2], [6.684, 6.249, 6.611], [3.765, 12.318, 11.372], [7.86, 2.082, 11.343], [7.801, 12.507, 3.316], [4.404, 1.165, 8.872], [9.469, 0.561, 0.498], [10.11, 9.671, 8.69], [0.076, 6.579, 3.366], [7.768, 8.91, 6.669], [7.378, 2.154, 8.21], [6.095, 10.46, 11.225], [1.96, 7.32, 5.406], [10.708, 11.87, 3.26], [3.02, 12.354, 1.527], [1.705, 10.169, 13.072], [9.158, 8.773, 11.488], [8.144, 10.815, 0.613], [6.204, 13.049, 0.14], [5.966, 0.677, 6.002], [10.098, 3.487, 0.098], [6.021, 4.639, 12.628], [5.534, 10.665, 2.239], [8.889, 11.986, 11.115], [4.276, 11.28, 8.254], [3.544, 6.708, 7.886], [4.124, 3.602, 3.954], [3.164, 1.456, 6.002], [12.137, 9.112, 2.428], [1.395, 11.653, 9.457], [5.045, 0.774, 3.044], [8.57, 5.884, 1.159], [2.307, 9.467, 7.31], [4.802, 3.838, 7.321], [0.351, 11.73, 2.356], [9.489, 10.952, 5.781]]}}, "run_times": ["tight r²SCAN relaxation in our DFT code, 6 runs (100 atoms): 77 to 348 s each on 16 vCPUs (AMD EPYC, Intel Xeon).", "r²SCAN relaxations in our DFT code at a strain of each sign, 20 runs (100 atoms): 98 to 368 s each on 16 vCPUs (AMD EPYC, Intel Xeon)."]}